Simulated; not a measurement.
{"property": "core-level binding energies and their shifts (XPS)", "surface": "bare Si₀.₅Ge₀.₅(100), with buckled dimers (p(2×2))", "species": "EtSH (ethanethiol), adsorbed whole. Its S is bonded to 1 Si of the surface.", "structure_from": "r²SCAN+rVV10 in our DFT code relaxed it, after a search with a learned potential. It's the lowest structure found in which the adsorbate stays whole, and its reactions, which may lead lower, weren't searched for. In that functional it lies at -1.41 eV from the clean slab and the free adsorbate.", "series": ["Core levels after adsorption of ethyl compounds, EtX, on bare Si₀.₅Ge₀.₅(100), with buckled dimers (p(2×2)), changing the head group X", "Core levels after adsorption of EtSH on the bare (100) faces of group IV, changing the crystal", "Core levels after adsorption of EtSH on Si₀.₅Ge₀.₅(100), changing how the surface is ended"], "slab": "The slab was cut from the bulk crystal, with 7 atomic layers and an H-capped back. The lowest 2 layers and their H are held. Here its cell has 28 Si, 28 Ge, 22 H, 2 C and S in all, on 1.22 nm², which makes 0.82 of the added species per nm². The alloy is one random arrangement, with each layer half Ge and every dimer Si–Ge, whereas Ge gathers at a real face.", "definition": "A binding energy is the energy that takes one electron out of that atom's core shell, with the other electrons relaxed and the nuclei held, as in the main line of an X-ray photoelectron spectrum (XPS). It counts from the clean face's vacuum level, with the substrate's own lines held where they are on the clean face, as spectra are aligned in practice. A measured spectrum counts from the sample's Fermi level, and so lies several eV lower, so it's the distances between the lines here, the substrate's included, that compare with one. A shift is this line less the other, so that a positive one is a higher binding energy. Its initial-state part is the change in the depth of the shell's Kohn–Sham level without a hole, and its final-state part is the rest, which is negative where the hole is better screened. Satellites, multiplets and vibrations are left out.", "method": "Plane-wave PAW DFT in VASP 6.6.1, in r²SCAN, HSE06 and PBEsol, all on that one structure, with a cutoff of 450 eV, real-space projectors, Gaussian smearing of 0.05 eV, a shifted 2×2 mesh, and the Coulomb kernel cut off across the vacuum. The PAW files are Si_GW, Ge_d, H, C and S_GW. Each energy is the difference of two self-consistent total energies, with and without the hole (ΔSCF). The hole is spherical and has no spin, and the rest of the core is frozen. The runs have no spin. The electron leaves the slab. Our own classical correction turns the thin slab, with a hole in every cell, into a thick solid with one hole. It treats the hole as a charge in a layered dielectric (after Komsa and Pasquarello, Phys. Rev. Lett. 110, 095505, 2013), whose permittivity is the slab's own answer to a field in r²SCAN. With a hole the bands' fillings are held, with few or no empty bands, so VASP's warnings of too few bands and of their order are expected. The energy is minimised until a step gains under 3 meV, or for at most 16 steps (twice, if those still gain over 30), in PBEsol from the ground state's orbitals, and then in each other functional from the last one's. That aims at the state which grows out of the ground state, though where the hole pulls an empty level down, electrons can drift into it. Ge's 3d shell is in the valence, so a hole in its 3p shell stands in for one in 3d. HSE06 took one point of that mesh, plus r²SCAN's change from there to the whole mesh. Charges are Bader's, from critic2, and count the hole's own. They're only a rough guide to a shift, since a hole makes its atom's basin swell, and the border between two atoms of one element moves easily. So a species' gain of Bader electrons overstates what the hole draws from the slab, most of all where its atom is bonded to the surface. A bond here is a distance within about 0.4 Å of the sum of two covalent radii.", "scale": "The calculation gives only differences, so each functional is made to match one measured line of each element, which no shift depends on: S 2p3/2 at 170.2 eV in H2S gas (as given by Jolly, 1980); C 1s at 290.84 eV in CH4 gas (as given by Wang and Chong, 2025); Si 2p3/2 at 107.1 eV in SiH4 gas (our estimate from the 107.3 eV that Ozaki et al., 2016 give for Si 2p, which we take for the doublet's centre); Ge 3d5/2 at 36.85 eV in GeH4 gas (our estimate from the unresolved doublet's 36.9 eV in Perry and Jolly, 1973, on a later calibration).", "known_errors": "Our lab check was on bare and ended faces of Si, Ge, diamond and SiC, small organic molecules on Si and Ge, and bare III–V faces. r²SCAN missed 31 measured shifts between two lines of one element in one sample by 0.12 eV on average, or 25% of their mean size (HSE06 by 0.12 eV and PBEsol by 0.14 eV), and by 0.6 at most, and had the right sign in 24 of the 25 of 0.2 eV or more. It missed 6 distances between lines of unlike elements by 0.17 eV on average, or 0.06% (HSE06 by 0.16 eV and PBEsol by 0.24 eV), and by 0.3 at most. In a change of those from one species or surface to another it missed by 0.23 eV, or 25% of the changes' mean size. That met our own marks. It had no case like this one, with such a species on this sort of substrate, so these values' errors may be larger. On the molecules by which we chose the PAW files, r²SCAN's shifts differed on average from those of all-electron PySCF, whose whole core relaxes, by 0.29 eV for S (6%; 6 molecules; 0.05 eV in the final-state part alone), 0.05 eV for C (1%; 10 molecules; 0.03 eV in the final-state part alone), 0.18 eV for Si (7%; 6 molecules; 0.11 eV in the final-state part alone) and 0.04 eV for Ge (1%; 5 molecules; 0.10 eV in the final-state part alone). In tests on a few insulators and semiconductors, a line moved by 0.03 eV on average and 0.16 at most with the holes twice as far apart, at the same coverage (21 holes, in PBEsol); by 0.03 eV on average and 0.10 at most with a thicker slab (9 holes, in PBEsol); by 0.01 eV on average and 0.08 at most with a finer k-mesh (15 holes, in PBEsol); by 0.03 eV on average and 0.13 at most with a cutoff of 600 eV and exact projectors (9 holes, in r²SCAN). Between our thin slabs of one compound, the distance of the substrate's own lines from each other varies by up to about 0.4 eV (0.7 in SrTiO₃). No shift of a surface species from a free molecule was checked against measurements, and such a one also has the error of the face's vacuum level. The lines are for this coverage, and include the field of the species in the other cells. In three PBEsol tests outside metals, a quarter of the coverage moved a line by 0.14 to 0.37 eV, or 14 to 27% of the species' change to the vacuum level. A line also depends on its structure: bonds 0.02 Å shorter moved one molecule's Hf 4f by 0.22 eV.", "substrate": {"about": "Its own lines are of a hole on one atom near the clean slab's middle, which is only 4 Å under its outermost atoms, moved by their initial-state shifts to the mean of that element's atoms there.", "binding_energy_eV": {"Si 2p3/2": {"r²SCAN": 104.21, "HSE06": 104.23, "PBEsol": 104.29}, "Ge 3d5/2": {"r²SCAN": 33.92, "HSE06": 33.94, "PBEsol": 33.93}}, "standard_deviation_of_those_atoms'_levels_in_r²SCAN_eV": {"Si": 0.13, "Ge": 0.08}, "electronic_permittivity_in_the_slab's_middle_in_r²SCAN": 14.8, "change_of_the_vacuum_level_from_the_clean_face's_in_r²SCAN_eV": -0.68}, "lines": [{"line": "S 2p3/2", "atom": "S1", "which_is": "S in EtSH, bonded to H and C, and to Si of the surface", "atoms_like_it_with_itself": 1, "bond_lengths_ang": {"H": [1.37], "C": [1.83], "surface Si": [2.31]}, "height_over_the_clean_face's_outermost_heavy_atom_ang": 1.5, "binding_energy_eV": {"r²SCAN": 169.11, "HSE06": 169.16, "PBEsol": 168.96}, "shifts": [{"from": "free EtSH's S bonded to H and C", "eV": {"r²SCAN": -0.06, "HSE06": -0.03, "PBEsol": -0.26}, "initial-state_part_in_r²SCAN_eV": 2.75, "final-state_part_in_r²SCAN_eV": -2.81}], "in_r²SCAN": {"bader_charge_without_and_with_the_hole_e": [-0.2, -0.22], "species'_gain_of_bader_electrons_with_the_hole": 0.45, "correction_for_the_hole's_images_already_included_eV": 2.47}}, {"line": "C 1s", "atom": "C2", "which_is": "C in EtSH, bonded to 2 H, C and S", "atoms_like_it_with_itself": 1, "bond_lengths_ang": {"H": [1.09, 1.09], "C": [1.51], "S": [1.83]}, "height_over_the_clean_face's_outermost_heavy_atom_ang": 1.5, "doubt": "Its energy was slow to settle, probably as electrons drifted into a level that the hole pulls down. So every functional's value may include some or all of that transfer, and a measured line may be split, or lie higher. ", "binding_energy_eV": {"r²SCAN": 290.66, "HSE06": 290.72, "PBEsol": 290.54}, "shifts": [{"from": "free EtSH's C bonded to 2 H, C and S", "eV": {"r²SCAN": -0.88, "HSE06": -0.83, "PBEsol": -1.04}, "initial-state_part_in_r²SCAN_eV": 1.38, "final-state_part_in_r²SCAN_eV": -2.26}], "in_r²SCAN": {"bader_charge_without_and_with_the_hole_e": [-0.09, -1.08], "species'_gain_of_bader_electrons_with_the_hole": 0.34, "correction_for_the_hole's_images_already_included_eV": 2.57}}, {"line": "C 1s", "atom": "C3", "which_is": "C in EtSH, bonded to 3 H and C", "atoms_like_it_with_itself": 1, "bond_lengths_ang": {"H": [1.09, 1.09, 1.09], "C": [1.51]}, "height_over_the_clean_face's_outermost_heavy_atom_ang": 2.7, "binding_energy_eV": {"r²SCAN": 290.42, "HSE06": 290.41, "PBEsol": 290.31}, "shifts": [{"from": "free EtSH's C bonded to 3 H and C", "eV": {"r²SCAN": -0.48, "HSE06": -0.5, "PBEsol": -0.6}, "initial-state_part_in_r²SCAN_eV": 1.15, "final-state_part_in_r²SCAN_eV": -1.63}], "in_r²SCAN": {"bader_charge_without_and_with_the_hole_e": [0.01, -1.07], "species'_gain_of_bader_electrons_with_the_hole": 0.21, "correction_for_the_hole's_images_already_included_eV": 2.91}}, {"line": "Si 2p3/2", "atom": "Si4", "which_is": "surface Si bonded to 2 Si and Ge, and to S of the species", "atoms_like_it_with_itself": 1, "bond_lengths_ang": {"Si": [2.37, 2.37], "Ge": [2.51], "species S": [2.31]}, "height_over_the_clean_face's_outermost_heavy_atom_ang": -0.7, "binding_energy_eV": {"r²SCAN": 104.69, "HSE06": 104.76, "PBEsol": 104.74}, "shifts": [{"from": "the substrate's own line", "eV": {"r²SCAN": 0.48, "HSE06": 0.53, "PBEsol": 0.45}, "initial-state_part_in_r²SCAN_eV": 0.36, "final-state_part_in_r²SCAN_eV": 0.12}], "in_r²SCAN": {"bader_charge_without_and_with_the_hole_e": [0.18, -0.65], "correction_for_the_hole's_images_already_included_eV": 2.29}}], "agreement_of_the_functionals": {"shifts_whose_sign_they_agree_on": 3, "shifts_whose_sign_they_disagree_on": 0, "other_shifts_within_0.1_eV_of_zero_in_one_or_more": 1, "their_mean_span": "0.16 eV, or 34% of the shifts' mean size"}, "clean_face's_top_atoms'_binding_energies_in_r²SCAN_eV": ["Si bonded to 3 Ge, 0.9 Å deep: 104.36", "Si bonded to Si and 2 Ge, 0.9 Å deep: 104.31", "Si bonded to 2 Si and Ge, 0.9 Å deep: 104.28", "Si bonded to Si and 3 Ge, 1.6 Å deep: 104.17"], "structure": {"about": "In Å, with z along the outward normal. The atoms with lines are numbered, and the rest of the species and the slab's nearest atoms follow.", "cell_ang": [[11.067, 0.0, 0.0], [0.0, 11.067, 0.0], [0.0, 0.0, 24.0]], "atoms": ["S1 0.00 0.00 0.00", "C2 -1.06 1.49 -0.06", "C3 -0.95 2.30 1.21", "Si4 0.27 -0.68 -2.19", "H -1.62 3.16 1.14", "H -1.24 1.71 2.09", "H 0.07 2.67 1.36", "H -2.06 1.10 -0.23", "H -0.76 2.06 -0.94", "H 1.19 0.68 -0.01", "Si -1.72 -1.62 -3.07", "Si 1.16 1.24 -3.25", "Ge 2.08 -2.30 -1.57", "Ge 2.76 2.12 -1.59", "Ge -3.59 3.29 -1.56", "Ge -1.82 4.13 -3.18", "Ge -0.41 -2.83 -4.67", "Si 2.40 -0.10 -4.72", "Ge 1.08 -4.05 -3.06"]}, "run_times": ["the ground state of a slab in VASP, in PBEsol and then r²SCAN, with its answer to a field (81 atoms): 568 s on 16 vCPUs (Intel Xeon).", "the ground state of a slab in VASP, in PBEsol and then r²SCAN and then HSE06 (81 atoms): 1,167 s on 16 vCPUs (AMD EPYC).", "a core hole of a slab in VASP, in PBEsol and then r²SCAN, 4 runs (81 atoms): 391 to 656 s each on 16 vCPUs (AMD EPYC, Intel Xeon).", "a core hole of a slab in VASP, in PBEsol and then r²SCAN and then HSE06, 4 runs (81 atoms): 823 to 1,075 s each on 16 vCPUs (AMD EPYC, Intel Xeon)."]}